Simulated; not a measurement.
{"formula": "Ta2BSe2", "space_group": "R-3m", "property": "one free layer's structure and bands, and the energy to peel it off the crystal", "method": {"name": "r²SCAN+rVV10", "program": "dft", "known_error": "In our tests its exfoliation energies lay within the wide scatter of measurements for three crystals and 35% under the one measurement for a fourth, and of gapless layers only graphene has been compared, whose work function it put 0.3 eV too low."}, "notes": ["The layer's values leave out spin–orbit coupling.", "The shortest contact between the crystal's layers is Se–Se.", "The layer was relaxed with about 14 Å of vacuum between its images, keeping its symmetry, and wasn't tested for distortions or unstable vibrations. Its cell is converged to about 0.3% by its stress, with any steps made between relaxations in fixed cells.", "The space group and the ground state are the bulk crystal's, as are the sizes of the errors in the later notes, though their warnings about the method hold for the layer too."], "structure": {"free_layer": {"layer_group_in_its_standard_setting": "p-3m1", "cell": {"a": 3.373, "b": 3.373, "gamma": 120.0}, "columns": ["element", "x", "y", "height_Å"], "atoms": [["Ta", 0.6667, 0.3333, -1.222], ["Ta", 0.3333, 0.6667, 1.222], ["B", 0.0, 0.0, 0.0], ["Se", 0.3333, 0.6667, -2.947], ["Se", 0.6667, 0.3333, 2.947]], "relaxed_in": "r²SCAN+rVV10"}, "bulk_crystal": {"cell": {"a": 3.373, "c": 27.106}, "sites": [["Ta", "6c", 0, 0, 0.3785], ["B", "3a", 0, 0, 0], ["Se", "6c", 0, 0, 0.2246]], "relaxed_in": "r²SCAN+rVV10", "starting_structure": "a guess, made by putting other elements into another crystal's structure, and relaxing or resizing it with learned potentials"}}, "values": {"exfoliation_energy_meV_per_Å2": 24.8, "exfoliation_energy_meV_per_atom": 49, "layer_band_gap_eV": 0.0, "layer_states_at_fermi_level_per_eV_per_atom": 0.3, "layer_work_function_eV": 5.33, "layer_magnetic_order": "none", "layer_thickness_between_outermost_nuclei_Å": 5.89, "layer_strain_when_freed_percent": 0.0, "layer_spacing_in_the_crystal_Å": 9.04, "shortest_contact_between_layers_Å": 3.7}, "ground_state": {"method": "r²SCAN+rVV10", "program": "dft", "energy_above_hull_meV_per_atom": 13, "magnetic_order": "none"}, "run_times": {"this_property": ["r²SCAN+rVV10 single point, 8 runs (5 atoms): from 10 s (289 k-points, cell with vacuum) to 36 s (2,312 k-points) on 4 vCPUs (AMD EPYC), summing to 2.7 min.", "r²SCAN+rVV10 single point (5 atoms, 2,312 k-points): 20 s on 16 vCPUs (AMD EPYC).", "r²SCAN+rVV10 relaxation in a fixed cell, 2 runs (5 atoms, 289 k-points, cell with vacuum, 4 steps): 7 s each on 16 vCPUs (AMD EPYC).", "r²SCAN+rVV10 single point with band energies (5 atoms, 289 k-points, bands at 168 k-points, cell with vacuum): 9 s on 16 vCPUs (AMD EPYC).", "Together these used 22 vCPU-minutes."]}}